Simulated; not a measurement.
{"molecule": "IrCp(NCMe)", "what": "How (acetonitrile)(cyclopentadienyl)iridium ionises, takes up an electron and breaks into ions, in the gas", "formula": "C7H8IrN", "ligands": {"Cp": "cyclopentadienyl", "NCMe": "acetonitrile"}, "about": "Each species is calculated as one molecule in vacuum, in its lowest form found. Molecules are chosen to fill series, and some have never been made.", "note": "IrCp(NCMe) has 1 further Ir–C contact at a bonding distance (1.93 Å).", "series": ["The ions of MCp(NCMe), in the gas", "The ions of IrCpL (L neutral), in the gas", "Ions by the loss of Cp from MCp(NCMe), in the gas", "Ions by the loss of Cp from IrCpL (L neutral), in the gas", "Ions by the loss of NCMe from MCp(NCMe), in the gas", "Ions by the loss of L from IrCpL (L neutral), in the gas"], "method": {"program": "PySCF 2.15.1, with density fitting. Our own code converges most of its orbitals, by direct minimisation, moves the atoms, and does some of its sums in a faster order.", "structures": "Relaxed in ωB97X-D3(BJ) and def2-TZVP (def2-SVP on C and H past 12 atoms), with core potentials beyond Kr, and with diffuse s and p functions for an anion. Differences of its forces gave the harmonic vibrations. Hirshfeld's charges and spins rest on spherical, spin-restricted Hartree–Fock atoms in their ground configurations, with fractional fillings.", "search": "A neutral's shapes, conformers and spins were searched with the learned potential OrbMol-v2, and then with DFT. Each ion was relaxed in its likely spins, first in def2-SVP, from the neutral's structure, from forms that the potential proposed and, with up to 8 atoms, from stretched and bent ones. It's the lowest form that any start reached, even if its bonds changed. Other isomers weren't searched for, and may lie lower. Anions were also given a start with an acetonitrile bound side-on. For IrCp(NCMe) the neutral was also given a start with its acetonitrile side-on, and the ions started from an earlier search's forms too. For Ir(NCMe), a low form with other bonds that the search had passed over was then tried in ωB97M-V. DFT then also relaxed IrCp(NCMe)⁻ and Ir(NCMe)⁻ from the potential's forms with an acetonitrile split into CH3 and CN on the metal. No neutral had such a start, so an affinity to one of those forms includes the energy of its change of bonds. Whatever its spin, such a further form is given only if, with the shared terms, it's over 0.05 eV below the first in ωB97M-V, and below it in another functional too.", "energies": "Differences of single points on those structures, with all electrons and scalar relativity (X2C), in x2c-TZVPPall with diffuse s, p and d functions (on H, x2c-TZVPall with a diffuse s). Each electronic state is the lowest found in ωB97X-D3(BJ), and the other methods start from it. Open shells are unrestricted, and so is a singlet where that was found to lower it. The main method is ωB97M-V, whose VV10 term is added after convergence, and B2GP-PLYP is a double hybrid. Each species has the spin that is lowest in ωB97M-V, unless all three other functionals put another lower. PBE0, and r²SCAN more so, tend to spread a hole or an extra electron too widely, which makes such ions too stable. An anion counts only if it holds its electron, in ωB97M-V and at its own structure, since the energy of one that doesn't depends on the basis.", "shared_terms": "Every method's value includes the same spin–orbit shift, from two-component X2C with Boettger's screening, in a split-valence basis, with 30% exact and 70% non-collinear Slater exchange, whose spin part is scaled where a transition metal's spin would otherwise change. In tests that scaling itself lowered a state by up to 0.14 eV (2% of an ionisation energy), and which states had it isn't recorded. The shift can also miss much of a degenerate level's lowering, which matters most in small radicals of heavy metals. Adiabatic values and thresholds are for 0 K, with the same unscaled zero-point energies. Vertical ones have none. An affinity is positive where the anion lies below the neutral.", "neutrals_whose_search_was_refined_in_PBE0-D3(BJ)_in_dft": ["IrCp(NCMe)", "Cp", "IrCp", "MeCN"]}, "checks_against_measurements": ["On 24 measured vertical ionisation energies of transition metals' compounds (d⁰ and d¹⁰ halides and oxides, metallocenes and two carbonyls), ωB97M-V is off by a mean of 0.22 eV (2.3%), which passes the limit of 5% that was set beforehand, as do its trends. It had no case like this one, so this counts as unchecked.", "On 23 measured adiabatic ionisation energies of transition metals' compounds (small oxides, carbonyls, Cp compounds and three monofluorides), ωB97M-V is off by a mean of 0.22 eV (2.9%), which passes the limit of 5% that was set beforehand, as do its trends. It had no case like this one, so this counts as unchecked.", "On 36 measured adiabatic electron affinities of transition metals' compounds (mostly oxides and carbonyls, with only two halides), ωB97M-V is off by a mean of 0.20 eV (9.8%), which passes the limit of 12% that was set beforehand, as do its trends. It had no case like this one, so this counts as unchecked.", "On 14 measured vertical detachment energies (two thirds of them of metal halides' closed-shell anions), ωB97M-V is off by a mean of 0.13 eV (2.7%), but that is too few to judge. It gave no value for 1 more. Its mean signed error is -2.0%, and its largest is 0.22 eV. Its differences between related molecules are 17% off, and 5 of the 5 that are clearly not zero have the right sign. The other methods' mean errors are PBE0-D3(BJ) 11.1% on 14, r²SCAN-D4 15.0% on 14, B2GP-PLYP-D3(BJ) 5.4% on 14, CCSD(T) 1.2% on 14.", "On 16 measured thresholds of dissociative ionisation (of halomethanes, three hydrides and three carbonyls), ωB97M-V is off by a mean of 0.25 eV (2.1%), which passes the limit of 3% that was set beforehand, as do its trends. It had no case like this one, so this counts as unchecked.", "Vertical affinities and the other thresholds have no check of their own."], "check_of_the_search": "120 of these molecules, of up to 25 atoms, were drawn at random and calculated again from other starts, with twice the search. Of 63 main-group ones, 59 kept their ionisation energies and adiabatic affinity within 0.05 eV (about 0.5% of an ionisation energy), and in 1 a value changed by over 0.2 eV or only one search found the ion. Of 57 with a transition metal, 54 kept their ionisation energies and adiabatic affinity within 0.05 eV (about 0.5% of an ionisation energy), and in none a value changed by over 0.2 eV or only one search found the ion.", "check_in_a_second_code": "Psi4 1.11 repeated ωB97M-V's single points for 56 small molecules drawn at random, from its own first guess and with no search for the electronic state. Of 99 adiabatic ionisation energies and affinities, 88 agree within 0.02 eV (about 0.2% of an ionisation energy, or 1% of an affinity), and 9 differ by over 0.1 eV. In 8 of those Psi4's total energies are the higher, as they would be if it stopped in a higher state. The median difference is 0.3 meV. ", "doubts": ["Some of these results are doubtful; see the notes after them."], "ionisation": {"vertical_ionisation_energy": {"eV": {"ωB97M-V": 7.74, "PBE0-D3(BJ)": 7.62, "r²SCAN-D4": 7.54, "B2GP-PLYP-D3(BJ)": 7.75}, "agreement": "They agree on its sign, and span 0.21 eV (3% of ωB97M-V's).", "of_which_eV": {"spin–orbit": -0.02}}, "adiabatic_ionisation_energy": {"the_ion_is": "rearranged", "eV": {"ωB97M-V": 6.78, "PBE0-D3(BJ)": 6.88, "r²SCAN-D4": 6.98, "B2GP-PLYP-D3(BJ)": 6.94}, "agreement": "They agree on its sign, and span 0.20 eV (3% of ωB97M-V's).", "of_which_eV": {"zero-point": -0.02, "spin–orbit": -0.05}}, "the_ion's_relaxation_from_the_neutral's_structure_in_ωB97M-V_eV": -0.91, "the_orbital_that_is_emptied_in_ωB97M-V": {"percent_on": {"N 2p": 34, "Ir 5d": 34, "C 2p": 25}, "rms_radius_Å": 1.9, "without_that_electron_it_is_a": "doublet"}, "notes": ["IrCp(NCMe)⁺ has 1 stretched or broken Ir–C bond (3.16 Å).", "A spectrum is unlikely to show the adiabatic value, since that form is so unlike the neutral, and a barrier may lie between them.", "In the search's def2-SVP, the lowest form with the neutral's bonds is a doublet 0.4 eV higher, which may not be a minimum."]}, "attachment": {"vertical_electron_affinity": {"eV": {"ωB97M-V": 0.21, "PBE0-D3(BJ)": 0.22, "r²SCAN-D4": 0.25, "B2GP-PLYP-D3(BJ)": 0.2}, "agreement": "They agree on its sign, and span 0.05 eV (24% of ωB97M-V's).", "of_which_eV": {"spin–orbit": -0.03}}, "adiabatic_electron_affinity": {"the_ion_is": "rearranged", "eV": {"ωB97M-V": 2.08, "PBE0-D3(BJ)": 1.83, "r²SCAN-D4": 1.91, "B2GP-PLYP-D3(BJ)": 1.92}, "agreement": "They agree on its sign, and span 0.25 eV (12% of ωB97M-V's).", "of_which_eV": {"zero-point": 0.15, "spin–orbit": 0.0}}, "anion's_vertical_detachment_energy": {"the_ion_is": "rearranged", "eV": {"ωB97M-V": 2.07, "PBE0-D3(BJ)": 2.01, "r²SCAN-D4": 2.0, "B2GP-PLYP-D3(BJ)": 1.94}, "agreement": "They agree on its sign, and span 0.13 eV (6% of ωB97M-V's).", "of_which_eV": {"spin–orbit": -0.07}}, "the_ion's_relaxation_from_the_neutral's_structure_in_ωB97M-V_eV": -1.68, "the_extra_electron's_orbital_in_the_relaxed_anion_in_ωB97M-V": {"percent_on": {"Ir 5d": 55, "C 2p": 35, "N 2p": 5}, "rms_radius_Å": 1.9, "without_that_electron_it_is_a": "singlet"}, "notes": ["IrCp(NCMe)⁻ has 1 stretched or broken Ir–N bond (3.16 Å), 1 stretched or broken C–C bond (2.85 Å) and 1 new Ir–C contact at a bonding distance (2.08 Å).", "A spectrum is unlikely to show the adiabatic value, since that form is so unlike the neutral, and a barrier may lie between them.", "In ωB97M-V a doublet form of IrCp(NCMe)⁻ with no acetonitrile split lies 1.47 eV higher at 0 K, and gives an affinity of 0.61 eV."]}, "breaking": {"a_threshold_is": "The least energy that an electron has to bring, for two parts at rest in their lowest forms. An ion can appear later than that, since no barrier or rate of breaking is calculated, and attachment happens only at the molecule's resonances, which aren't calculated either. A negative threshold means that the step gives out energy. To break a bond into neutrals or an ion pair, an electron usually has to excite the molecule first, which can take several eV more than the energy given. Only the breaks that are listed were calculated, and another, such as one within a ligand or the loss of H2 or HX, may need less.", "breaks": [{"parts": [{"species": "Ir(NCMe)", "name": "(acetonitrile)iridium", "spins": {"Ir(NCMe)": "doublet", "Ir(NCMe)⁺": "triplet", "Ir(NCMe)⁻": "singlet"}, "in_ωB97M-V_eV": {"adiabatic ionisation energy": 6.7, "adiabatic electron affinity, to Ir(NCMe)⁻ (rearranged)": 2.81}, "notes": ["Ir(NCMe)⁻ has 1 stretched or broken Ir–N bond (3.05 Å), 1 stretched or broken C–C bond (3.07 Å) and 2 new Ir–C contacts at a bonding distance (1.88, 1.98 Å).", "In ωB97M-V a triplet form of Ir(NCMe)⁻ with no acetonitrile split lies 1.82 eV higher at 0 K, and gives an affinity of 0.99 eV."]}, {"species": "Cp", "name": "cyclopentadienyl radical", "spins": {"Cp": "doublet", "Cp⁺": "triplet", "Cp⁻": "singlet"}, "in_ωB97M-V_eV": {"adiabatic ionisation energy": 8.32, "adiabatic electron affinity": 1.78}}], "thresholds": [{"bond dissociation energy at 0 K": "IrCp(NCMe) → Ir(NCMe) + Cp", "eV": {"ωB97M-V": 4.67, "PBE0-D3(BJ)": 4.74, "r²SCAN-D4": 4.71, "B2GP-PLYP-D3(BJ)": 4.99}, "agreement": "They agree on its sign, and span 0.32 eV (7% of ωB97M-V's).", "of_which_eV": {"zero-point": -0.19, "spin–orbit": -0.23}}, {"dissociative ionisation": "e⁻ + IrCp(NCMe) → Ir(NCMe)⁺ + Cp + 2 e⁻", "eV": {"ωB97M-V": 11.37, "PBE0-D3(BJ)": 11.63, "r²SCAN-D4": 11.83, "B2GP-PLYP-D3(BJ)": 11.96}, "agreement": "They agree on its sign, and span 0.59 eV (5% of ωB97M-V's).", "of_which_eV": {"zero-point": -0.19, "spin–orbit": -0.27}, "dissociation_energy_of_IrCp(NCMe)⁺_into_these_in_ωB97M-V_eV": 4.59}, {"dissociative ionisation": "e⁻ + IrCp(NCMe) → Ir(NCMe) + Cp⁺ + 2 e⁻", "eV": {"ωB97M-V": 12.99, "PBE0-D3(BJ)": 12.98, "r²SCAN-D4": 12.91, "B2GP-PLYP-D3(BJ)": 13.18}, "agreement": "They agree on its sign, and span 0.27 eV (2% of ωB97M-V's).", "of_which_eV": {"zero-point": -0.11, "spin–orbit": -0.23}, "dissociation_energy_of_IrCp(NCMe)⁺_into_these_in_ωB97M-V_eV": 6.21}, {"dissociative attachment": "e⁻ + IrCp(NCMe) → Ir(NCMe)⁻ (rearranged) + Cp", "eV": {"ωB97M-V": 1.86, "PBE0-D3(BJ)": 1.91, "r²SCAN-D4": 1.66, "B2GP-PLYP-D3(BJ)": 1.92}, "agreement": "They agree on its sign, and span 0.26 eV (14% of ωB97M-V's).", "of_which_eV": {"zero-point": -0.31, "spin–orbit": 0.03}, "dissociation_energy_of_IrCp(NCMe)⁻_into_these_in_ωB97M-V_eV": 3.94}, {"dissociative attachment": "e⁻ + IrCp(NCMe) → Ir(NCMe) + Cp⁻", "eV": {"ωB97M-V": 2.89, "PBE0-D3(BJ)": 3.01, "r²SCAN-D4": 3.02, "B2GP-PLYP-D3(BJ)": 3.16}, "agreement": "They agree on its sign, and span 0.27 eV (9% of ωB97M-V's).", "of_which_eV": {"zero-point": -0.19, "spin–orbit": -0.23}, "dissociation_energy_of_IrCp(NCMe)⁻_into_these_in_ωB97M-V_eV": 4.97}, {"ion pair": "e⁻ + IrCp(NCMe) → Ir(NCMe)⁺ + Cp⁻ + e⁻", "eV": {"ωB97M-V": 9.59, "PBE0-D3(BJ)": 9.9, "r²SCAN-D4": 10.14, "B2GP-PLYP-D3(BJ)": 10.12}, "agreement": "They agree on its sign, and span 0.55 eV (6% of ωB97M-V's).", "of_which_eV": {"zero-point": -0.18, "spin–orbit": -0.27}}]}, {"parts": [{"species": "IrCp", "name": "(cyclopentadienyl)iridium", "spins": {"IrCp": "triplet", "IrCp⁺": "doublet", "IrCp⁻": "quartet"}, "in_ωB97M-V_eV": {"adiabatic ionisation energy": 6.4, "adiabatic electron affinity": 1.08}}, {"species": "MeCN", "name": "acetonitrile", "spins": {"MeCN": "singlet", "MeCN⁺": "doublet"}, "in_ωB97M-V_eV": {"adiabatic ionisation energy": 11.86}, "notes": ["No form of MeCN⁻ was found that holds its electron and lies less than 1 eV above MeCN, in ωB97X-D3(BJ) and without zero-point energy."]}], "thresholds": [{"bond dissociation energy at 0 K": "IrCp(NCMe) → IrCp + MeCN", "eV": {"ωB97M-V": 2.91, "PBE0-D3(BJ)": 3.15, "r²SCAN-D4": 3.2, "B2GP-PLYP-D3(BJ)": 3.26}, "agreement": "They agree on its sign, and span 0.35 eV (12% of ωB97M-V's).", "of_which_eV": {"zero-point": -0.12, "spin–orbit": -0.1}}, {"dissociative ionisation": "e⁻ + IrCp(NCMe) → IrCp⁺ + MeCN + 2 e⁻", "eV": {"ωB97M-V": 9.31, "PBE0-D3(BJ)": 9.59, "r²SCAN-D4": 9.8, "B2GP-PLYP-D3(BJ)": 9.61}, "agreement": "They agree on its sign, and span 0.49 eV (5% of ωB97M-V's).", "of_which_eV": {"zero-point": -0.1, "spin–orbit": -0.09}, "dissociation_energy_of_IrCp(NCMe)⁺_into_these_in_ωB97M-V_eV": 2.53}, {"dissociative ionisation": "e⁻ + IrCp(NCMe) → IrCp + MeCN⁺ + 2 e⁻", "eV": {"ωB97M-V": 14.78, "PBE0-D3(BJ)": 14.93, "r²SCAN-D4": 14.87, "B2GP-PLYP-D3(BJ)": 15.32}, "agreement": "They agree on its sign, and span 0.54 eV (4% of ωB97M-V's).", "of_which_eV": {"zero-point": -0.25, "spin–orbit": -0.1}, "dissociation_energy_of_IrCp(NCMe)⁺_into_these_in_ωB97M-V_eV": 8.0}, {"dissociative attachment": "e⁻ + IrCp(NCMe) → IrCp⁻ + MeCN", "eV": {"ωB97M-V": 1.83, "PBE0-D3(BJ)": 2.04, "r²SCAN-D4": 1.99, "B2GP-PLYP-D3(BJ)": 2.12}, "agreement": "They agree on its sign, and span 0.29 eV (16% of ωB97M-V's).", "of_which_eV": {"zero-point": -0.13, "spin–orbit": -0.02}, "dissociation_energy_of_IrCp(NCMe)⁻_into_these_in_ωB97M-V_eV": 3.91}, {"ion pair": "e⁻ + IrCp(NCMe) → IrCp⁻ + MeCN⁺ + e⁻", "eV": {"ωB97M-V": 13.69, "PBE0-D3(BJ)": 13.83, "r²SCAN-D4": 13.67, "B2GP-PLYP-D3(BJ)": 14.19}, "agreement": "They agree on its sign, and span 0.52 eV (4% of ωB97M-V's).", "of_which_eV": {"zero-point": -0.27, "spin–orbit": -0.02}}]}], "notes": ["In ωB97M-V the lowest dissociative ionisation here is e⁻ + IrCp(NCMe) → IrCp⁺ + MeCN + 2 e⁻, at 9.31 eV. It's the lowest in the other methods too.", "In ωB97M-V the lowest dissociative attachment here is e⁻ + IrCp(NCMe) → IrCp⁻ + MeCN, at 1.83 eV. Another is lower in PBE0-D3(BJ), r²SCAN-D4 and B2GP-PLYP-D3(BJ)."]}, "structures": [{"species": "IrCp(NCMe)", "spin": "singlet", "spins_relaxed": ["singlet", "triplet"], "in_ωB97X-D3(BJ)": {"parts": [{"part": "Ir", "count": 1, "Hirshfeld_charge_e": 0.12}, {"part": "Cp", "count": 1, "distances_Å": {"Ir–C": [2.149, 2.149, 2.213, 2.247, 2.249]}, "Hirshfeld_charge_e": 0.07}, {"part": "NCMe", "count": 1, "distances_Å": {"Ir–N": 1.965}, "Hirshfeld_charge_e": -0.19}], "angles_degrees": {"Cp–Ir–N": [157]}, "zero_point_energy_eV": 3.615, "atoms_Å": "Ir 0.000 0.000 0.000; C 2.169 -0.429 -0.412; C 1.569 -1.376 0.512; C 1.216 -0.693 1.715; C 1.420 0.696 1.455; C 2.076 0.844 0.166; H 2.555 -0.666 -1.402; H 1.484 -2.449 0.341; H 0.795 -1.133 2.616; H 1.201 1.511 2.144; H 2.375 1.788 -0.287; C -3.309 -0.273 0.153; C -1.910 -0.005 -0.279; N -1.373 0.494 -1.316; H -3.967 -0.431 -0.715; H -3.353 -1.141 0.824; H -3.675 0.603 0.712"}}, {"species": "IrCp(NCMe)⁺", "spin": "doublet", "⟨S²⟩_in_ωB97M-V": 0.76, "spins_relaxed": ["doublet", "quartet"], "starts_relaxed": {"by the learned potential": 36, "by DFT": 4}, "in_ωB97X-D3(BJ)": {"parts": [{"part": "Ir", "count": 1, "Hirshfeld_charge_e": 0.31, "Hirshfeld_spin": 0.66}, {"part": "Cp", "count": 1, "distances_Å": {"Ir–C": [2.115, 2.125, 2.174, 2.216, 2.219]}, "Hirshfeld_charge_e": 0.37, "Hirshfeld_spin": 0.26}, {"part": "NCMe", "count": 1, "distances_Å": {"Ir–N": 2.014}, "Hirshfeld_charge_e": 0.32, "Hirshfeld_spin": 0.09}], "angles_degrees": {"Cp–Ir–N": [142]}, "zero_point_energy_eV": 3.593, "atoms_Å": "Ir 0.000 0.000 0.000; C 2.183 0.348 -0.187; C 1.911 -0.652 0.806; C 1.165 -0.070 1.883; C 0.828 1.257 1.485; C 1.472 1.520 0.193; H 2.762 0.208 -1.099; H 2.267 -1.683 0.773; H 0.848 -0.574 2.796; H 0.247 1.976 2.063; H 1.444 2.466 -0.349; C -4.028 1.605 -1.590; C -2.753 1.116 -1.082; N -1.748 0.734 -0.681; H -4.020 1.577 -2.690; H -4.841 0.970 -1.210; H -4.181 2.640 -1.250"}}, {"species": "IrCp(NCMe)⁻", "spin": "doublet", "⟨S²⟩_in_ωB97M-V": 0.75, "starts_relaxed": {"by the learned potential": 32, "by DFT": 4}, "in_ωB97X-D3(BJ)": {"parts": [{"part": "Ir", "count": 1, "Hirshfeld_charge_e": 0.11, "Hirshfeld_spin": 0.71}, {"part": "Cp", "count": 1, "distances_Å": {"Ir–C": [2.225, 2.225, 2.261, 2.262, 2.27]}, "Hirshfeld_charge_e": -0.3, "Hirshfeld_spin": 0.19}, {"part": "NCMe", "count": 1, "distances_Å": {"Ir–N": 3.157}, "Hirshfeld_charge_e": -0.81, "Hirshfeld_spin": 0.1}], "angles_degrees": {"Cp–Ir–N": [136]}, "zero_point_energy_eV": 3.465, "atoms_Å": "Ir 0.000 0.000 0.000; C -1.847 -0.952 0.894; C -0.835 -0.910 1.905; C 0.273 -1.702 1.464; C -0.044 -2.218 0.163; C -1.355 -1.754 -0.189; H -2.816 -0.455 0.937; H -0.893 -0.362 2.845; H 1.195 -1.877 2.016; H 0.592 -2.864 -0.442; H -1.893 -1.988 -1.109; C 0.636 0.419 -1.939; C 0.544 1.843 0.525; N 0.855 2.915 0.861; H 1.705 0.701 -1.961; H 0.499 -0.441 -2.624; H 0.085 1.279 -2.364"}}], "notes_on_the_results": {"doubts": ["ωB97M-V lies 0.31 eV outside the other functionals' range for e⁻ + IrCp(NCMe) → Ir(NCMe)⁺ + Cp⁻ + e⁻, so the main value is unsure. In smaller compounds of transition metals where it did so, CCSD(T) usually lay towards the others.", "The methods disagree on the spin of Ir(NCMe)⁻: the triplet is lower in ωB97M-V, by up to 0.04 eV. The relaxed Ir(NCMe)⁻ is taken as the singlet in every method."]}, "run_times": ["ωB97X-D3(BJ) relaxations of a neutral species, with its vibrations, and its single points in four functionals and with spin–orbit coupling, and its ions at that structure, its Hartree–Fock orbitals and its dipole in small fields, in PySCF, 2 runs (11 to 17 atoms): 1,460 to 5,198 s each on 8 vCPUs (AMD EPYC, Intel Xeon).", "search over the ions' shapes, conformers and spins, with the learned potential OrbMol-v2, 5 runs (6 to 17 atoms): 21 to 148 s each on 4 vCPUs (AMD EPYC, Intel Xeon).", "ωB97X-D3(BJ) relaxations of a cation, with its vibrations, and its single points in four functionals and with spin–orbit coupling, in PySCF, 2 runs (11 to 17 atoms): 1,008 to 2,253 s each on 8 vCPUs (AMD EPYC).", "ωB97X-D3(BJ) relaxations of an anion, with its vibrations, and its single points in four functionals and with spin–orbit coupling, in PySCF, 3 runs (11 to 17 atoms): 899 to 2,429 s each on 8 vCPUs (AMD EPYC).", "search over shapes, conformers and spins, with the learned potential OrbMol-v2 (7 atoms): 29 s on 4 vCPUs (AMD EPYC).", "ωB97X-D3(BJ) relaxations of a neutral species, with its vibrations, and its single points in four functionals and with spin–orbit coupling, and its ions at that structure, its Hartree–Fock orbitals and its dipole in small fields, in PySCF, 4 runs (6 to 10 atoms): 127 to 1,370 s each on 4 vCPUs (AMD EPYC).", "ωB97X-D3(BJ) relaxations of a cation, with its vibrations, and its single points in four functionals and with spin–orbit coupling, in PySCF, 3 runs (6 to 10 atoms): 126 to 644 s each on 4 vCPUs (AMD EPYC).", "ωB97X-D3(BJ) relaxations of an anion, with its vibrations, and its single points in four functionals and with spin–orbit coupling, in PySCF, 3 runs (7 to 10 atoms): 441 to 1,502 s each on 4 vCPUs (AMD EPYC, Intel Xeon).", "ωB97X-D3(BJ) relaxations of an anion, in PySCF (6 atoms): 135 s on 4 vCPUs (AMD EPYC)."]}